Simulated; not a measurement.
{"formula": "C6H8Cl2O4Pb2", "space_group": "P2_1/c", "property": "surface energy and band edges", "of": {"face": "(0 1 1)", "termination": "Cl, with Cl at 1.79 Å, half a plane of Pb at 2.02 Å, H at 2.46 Å, HO at 2.67 Å, H5O at 3.04 Å, C at 3.22 Å, PbH at 3.48 Å, C3O at 3.67 Å, C at 3.79 Å, CO at 3.93 Å and Cl at 4.20 Å beneath it as cut"}, "method": {"name": "r²SCAN+rVV10 on a slab, with HSE06 for the band edges that are marked so", "program": "dft", "known_error": "In our tests on ten faces, ionisation energies were on average 0.4 eV off in HSE06 and 0.8 in r²SCAN, and up to 1.1 and 1.7 too low (MgO), and seven faces' affinities 0.3 and 0.4 eV off on average, and up to 0.9 and 1.2; the surface energy is untested."}, "notes": ["The band edges are the crystal's own, and leave out the face's states in the gap.", "The cut isn't flat, but goes round some atoms.", "The cut breaks 5.1 Pb–Cl (3.00 to 3.11 Å) and 3.4 Pb–O (2.63 Å) bonds per nm², for the two new faces together.", "The slab is bare and stoichiometric. A learned potential (PET-OMat) chose its cut and starting positions, from which r²SCAN+rVV10 relaxed it, with its middle held. A reconstruction may have been missed.", "The remaining notes are on the crystal's structure and ground state.", "The gap in r²SCAN+rVV10 is typically 20 to 30% too narrow, by our tests.", "With spin–orbit coupling a gap in r²SCAN+rVV10 is usually too narrow, so it needn't be nearer the real one than the gap without."], "caution": "Some of these results are doubtful; see the notes after them.", "structure": {"cell": {"a": 4.166, "b": 27.724, "c": 5.542, "beta": 129.88}, "sites": [["Pb", "4e", -0.026, 0.1751, 0.1742], ["H", "4e", 0.0305, 0.5412, 0.1987], ["H", "4e", 0.1396, 0.5397, 0.7013], ["H", "4e", 0.2511, 0.0701, 0.8261], ["H", "4e", 0.4563, 0.5141, 0.2602], ["C", "4e", 0.0728, 0.5576, 0.8408], ["C", "4e", 0.1257, 0.5231, 0.0775], ["C", "4e", 0.3364, 0.6025, 0.9782], ["O", "4e", 0.4506, 0.6219, 0.8367], ["O", "4e", 0.4482, 0.6195, 0.2349], ["Cl", "4e", 0.0877, 0.2133, 0.7309]], "relaxed_in": "r²SCAN+rVV10", "starting_structure": "a measured one from the Crystallography Open Database", "slab": {"atoms": 220, "thickness_A": 21.0, "surface_cell": {"a": 4.17, "b": 28.05, "gamma": 88.7}}}, "values": {"surface_energy_J_per_m2": 0.36, "ionisation_energy_eV": 7.4, "electron_affinity_eV": 3.19, "ionisation_energy_hse06_eV": 7.88, "electron_affinity_hse06_eV": 2.93, "gap_at_face_eV": 2.51, "filled_surface_states_above_valence_top_eV": 0.96, "empty_surface_states_below_conduction_bottom_eV": 0.74, "tensile_surface_stress_averaged_over_directions_N_per_m": 0.0, "outer_atoms_move_out_from_slab_middle_A": {"Cl": -0.1}}, "ground_state": {"method": "r²SCAN+rVV10", "program": "dft", "energy_above_hull_meV_per_atom": 83, "magnetic_order": "none"}, "notes_on_the_results": {"notes": ["The surface energy isn't converged with thickness: a thinner slab gives 0.41 J/m².", "The gap at the face isn't converged with thickness: a thinner slab's is at most 1.70 eV.", "The surface stress isn't converged with thickness: a thinner slab gives 0.5 N/m.", "The values leave out spin–orbit coupling, which takes the crystal's gap from 4.21 to 3.65 eV, and can move both band edges."]}, "run_times": {"this_property": ["The learned potential PET-OMat, first guess at the structure, which DFT may not use (44 atoms): 20 s on 4 vCPUs (AMD EPYC).", "The learned potential PET-OMat, screening and relaxations of candidate slabs, 6 runs: from 10 s (at most 128 atoms) to 29 min (at most 200 atoms, 12 faces) on 16 vCPUs (AMD EPYC), summing to 49 min.", "r²SCAN+rVV10 relaxation in a fixed cell, 6 runs (cell with vacuum): from 15 s (44 atoms, 16 k-points, 7 steps) to 3.0 min (220 atoms, 4 k-points, 10 steps) on 16 vCPUs, summing to 9.0 min.", "r²SCAN+rVV10 single point, 11 runs: from 6 s (44 atoms, 25 k-points) to 72 s (220 atoms, 5 k-points, cell with vacuum) on 16 vCPUs, summing to 5.3 min.", "r²SCAN+rVV10 single point (44 atoms, 9 k-points, cell with vacuum): 23 s on 4 vCPUs (Intel Xeon).", "r²SCAN+rVV10 single point with band energies, 5 runs: from 7 s (44 atoms, 20 k-points, bands at 1 k-point) to 6.8 min (220 atoms, 5 k-points, bands at 15 k-points, cell with vacuum) on 16 vCPUs, summing to 11 min.", "HSE06 single point with band energies (44 atoms, 20 k-points, bands at 7 k-points): 34 s on 32 vCPUs (Intel Xeon).", "HSE06 single point, 3 runs (cell with vacuum): from 31 s (44 atoms, 9 k-points) to 2.8 min (132 atoms, 3 k-points) on 16 vCPUs, summing to 5.4 min.", "Together these used 22 vCPU-hours.", "These runs were for 3 cuts of its faces together."]}}